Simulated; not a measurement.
{"formula": "Zr4NiPd", "space_group": "Cmmm", "property": "relaxed structure and formation energy", "method": {"name": "r²SCAN", "program": "dft", "known_error": "On alloys and other crystals with few anions or none in our tests, it missed measured formation enthalpies by 0.05 eV per atom and volumes by 1.5% on average. Its competing phases and elements may have used any of our builds. Put on one zero, their energies agreed within 0.13 meV per atom in nine of ten, but about one magnetic run in fifty ended in another state."}, "notes": ["A learned potential took the relaxation's first steps, and DFT finished it. No distortion of lower symmetry was looked for, except any that an order of spins or orbitals brings, so the crystal may be unstable against one.", "The hull is built from a list of measured and predicted phases of these elements, in the same method. Most of those were relaxed by a learned potential and then loosely by DFT, which in a few left the potential's cell as it was.", "In our tests the cohesive energies of 22 transition metals missed by 0.4 eV per atom on average, and a compound carries its elements' errors in proportion.", "The states at the Fermi level are averaged over about 0.1 eV.", "A label such as Zr1 counts that element's sites, in the structure's order.", "The formation energy is relative to ω-Zr (lower in r²SCAN than its usual form), ferromagnetic fcc Ni and fcc Pd (ferromagnetic in r²SCAN, unlike the real metal; the moments lower that metal by about 10 meV per Pd atom)."], "caution": "Some of these results are doubtful; see the notes after them.", "values": {"formation_energy_eV_per_atom": -0.345, "energy_above_hull_meV_per_atom": 52, "cohesive_energy_eV_per_atom": 5.6, "band_gap_eV": 0.0, "states_at_fermi_level_per_eV_per_atom": 0.69, "unenhanced_sommerfeld_coefficient_mJ_per_K2_per_mol_of_atoms": 1.63, "density_g_per_cm3": 7.59, "volume_Å3_per_atom": 19.32, "magnetic_order": "none", "dimensions_of_bonding": 3, "is_polar": false, "nearest_neighbours_Å": {"Zr–Ni": 2.85, "Zr–Pd": 2.85}, "neighbours": {"Zr1": "2 Pd at 2.85 Å, 2 Ni at 2.85 Å and 9 Zr at 3.10 to 3.31 Å", "Zr2": "2 Ni at 2.85 Å, 2 Pd at 2.85 Å and 9 Zr (4 at 3.11 and 5 at 3.29 Å)", "Ni": "8 Zr at 2.85 Å and 4 Pd at 3.29 Å", "Pd": "8 Zr at 2.85 Å and 4 Ni at 3.29 Å"}, "lowest_mixture_of_other_formulas": [{"formula": "Zr2Ni", "space_group": "I4/mcm", "share_of_atoms": 0.5, "formation_energy_eV_per_atom": -0.305, "structure_is_from": "the Materials Project"}, {"formula": "Zr2Pd", "space_group": "I4/mmm", "share_of_atoms": 0.5, "formation_energy_eV_per_atom": -0.49, "structure_is_from": "the Materials Project"}], "energy_above_that_mixture_meV_per_atom": 52}, "structure": {"cell": {"a": 4.649, "b": 10.728, "c": 4.648}, "sites": [["Zr", "4i", 0, 0.3457, 0], ["Zr", "4j", 0, 0.1535, 0.5], ["Ni", "2a", 0, 0, 0], ["Pd", "2c", 0.5, 0, 0.5]], "relaxed_in": "r²SCAN", "before_relaxation": {"source": "a calculated one from the Open Quantum Materials Database", "space_group": "Cmmm", "cell": {"a": 4.665, "b": 10.764, "c": 4.666}, "sites": [["Zr", "4i", 0, 0.3454, 0], ["Zr", "4j", 0, 0.1542, 0.5], ["Ni", "2a", 0, 0, 0], ["Pd", "2c", 0.5, 0, 0.5]]}}, "notes_on_the_results": {"notes": ["Another structure of this formula, one from Alexandria in space group P4/mcc, lies 47 meV per atom below the crystal. That structure has a formation energy of −0.392 eV per atom and 19.3 Å³ per atom, and is listed with 12 atoms in its primitive cell. On its own mesh of k-points, that structure's gap is zero in r²SCAN.", "No state is clearly lower than this one, of those found from eight collinear starts."]}, "run_times": {"relaxation_and_ground_state": ["The learned potential PET-OMat, first guess at the structure, which DFT may not use (6 atoms): 7 s on 4 vCPUs (AMD EPYC).", "r²SCAN single point, 10 runs: from 9 s (6 atoms, 96 k-points, spin-polarised) to 65 s (12 atoms, 144 k-points, spin-polarised, light settings) on 4 vCPUs (Intel Xeon), summing to 4.8 min.", "r²SCAN single point, 3 runs (12 atoms, spin-polarised): from 16 s (144 k-points, light settings) to 31 s (432 k-points) on 16 vCPUs, summing to 64 s.", "r²SCAN relaxation, 5 runs: from 9 s (6 atoms, 864 k-points, 4 steps) to 30 s (12 atoms, 432 k-points, spin-polarised, 5 steps) on 16 vCPUs, summing to 74 s.", "r²SCAN single point with band energies (6 atoms, 420 k-points, bands at 302 k-points): 5 s on 16 vCPUs (AMD EPYC).", "Together these used 58 vCPU-minutes."]}}